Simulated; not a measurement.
{"formula": "Ta2AlC", "space_group": "P6_3/mmc", "property": "the optical frequencies, with the atoms that move in each", "method": {"name": "lattice dynamics at Γ, starting from the crystal as relaxed in optB86b-vdW", "program": "VASP 6.6.1", "run_in": "optB86b-vdW", "as_run": ["VASP calculated the vibrations at Γ from displacements in optB86b-vdW, for the relaxed crystal."], "in_general": "The harmonic frequencies at the zone centre of the primitive cell are calculated in the ground state's own method and magnetic order, for a metal or an insulator. They leave out the longitudinal shift, anharmonicity and the rest of the zone, so they can't show that a crystal is stable. Against 15 or more crystals' measurements, r²SCAN's and HSE06's highest frequency was typically 2 or 3% off, more if soft. Our DFT code gives the force constants, or VASP the forces on displaced atoms, from which our own scripts take them. The scripts impose the crystal's symmetry and the acoustic sum rule, and find the modes."}, "notes": ["VASP calculated the vibrations at Γ from displacements in optB86b-vdW, for the relaxed crystal."], "values": {"lowest_optical_vibration_at_Γ_in_cm⁻¹": 64, "highest_vibration_at_Γ_without_the_longitudinal_shift_in_cm⁻¹": 668}, "structure": {"cell": {"a": 3.082, "c": 13.898}, "sites": [["Ta", "4f", "1/3", "2/3", 0.5903], ["Al", "2c", "1/3", "2/3", 0.25], ["C", "2a", 0, 0, 0]], "relaxed_in": "optB86b-vdW", "starting_structure": "a calculated one from the Materials Project"}, "notes_on_the_results": {"notes": ["Optical vibrations at Γ in cm⁻¹, each with the element that has the largest share of its kinetic energy: 64 (×2, 97% Ta), 95 (97% Ta), 116 (×2, 88% Ta), 131 (×2, 100% Ta), 167 (94% Ta), 186 (×2, 93% Al), 187 (×2, 88% Al), 194 (100% Ta), 336 (94% Al), 351 (93% Al), 643 (97% C), 644 (97% C), 668 (×2, 97% C), 668 (×2, 97% C).", "Each element's frequency in cm⁻¹, if one of its atoms moved in every primitive cell, all in step, with the other atoms held, as a root mean square over sites and directions: Ta 143, Al 243 and C 650. That leaves out the forces between an atom and its own copies, the nearest 3.1 Å away, so an atom that moved alone could be far faster. The root mean square of all the frequencies at Γ, with the three acoustic ones as zero, is 361 cm⁻¹."]}, "run_times": {"this_calculation": ["VASP, optB86b-vdW forces in one displaced cell for Γ phonons, 5 runs (8 atoms, 1,024 k-points): 94 s to 5.3 min each on 16 vCPUs, summing to 20 min."]}}